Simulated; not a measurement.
{"formula": "BaCaIrGa", "space_group": "R3m", "property": "Bader charges", "method": {"name": "r²SCAN+rVV10, with Bader's analysis of the density", "program": "our DFT code", "known_error": "In our tests on over 100 crystals, our DFT code's and VASP's mean charges of an element differed by 0.01 e in the median, and by about 0.3 e at most, in perchlorates, where our DFT code's match a calculation with all the electrons."}, "notes": ["A Bader charge is not an oxidation state: in a salt it's usually smaller, and in an alloy it also counts how the atoms share the space.", "Our own script averages the atoms' charges, and gives any maximum of the density on a bond between two like atoms of a non-metal or metalloid to those atoms.", "Electrons between the atoms, as in an electride, count as an atom's unless the density has a maximum there.", "The values leave out spin–orbit coupling."], "caution": "The crystal's structure or ground state is in some doubt; see the notes after the results.", "values": {"mean_charges_e": {"Ba": 0.96, "Ca": 0.98, "Ir": -1.88, "Ga": -0.06}, "mean_basin_volumes_Å3": {"Ba": 38.8, "Ca": 30.4, "Ir": 37.2, "Ga": 21.4}}, "structure": {"cell": {"a": 4.308, "c": 23.859}, "sites": [["Ba", "3a", 0, 0, 0], ["Ca", "3a", 0, 0, 0.169], ["Ir", "3a", 0, 0, 0.7595], ["Ga", "3a", 0, 0, 0.4278]], "relaxed_in": "r²SCAN+rVV10", "starting_structure": "a calculated one from the Alexandria database"}, "ground_state": {"method": "r²SCAN+rVV10", "program": "our DFT code", "energy_above_hull_meV_per_atom": 61, "magnetic_order": "none"}, "notes_on_the_results": {"notes": ["The remaining notes are on the crystal's structure and ground state.", "Spin–orbit coupling takes the ground state's density of states at the Fermi level from 0.60 to 0.45 per eV per atom. So large a change may come from a sharp peak, and is then unreliable."]}, "run_times": {"this_property": ["Our DFT code, r²SCAN+rVV10 single point with Bader charges (4 atoms, 2,048 k-points): 35 s on 4 vCPUs (AMD EPYC)."]}}